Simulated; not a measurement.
{"series": "A molecule breaks one of a surface atom's bonds (the etchant: Cl₂; the proton's relay: none; the surface: amorphous SiO₂ with 1.4 free OH per nm²; the site: 2; the atom's end groups at first: F; the kind of bond: one to the solid; the earlier steps' gas: HF)", "what_changes": "the number of earlier steps on that atom", "about": "These values are gathered from the members' own records, and the series may have further members that aren't given here. A pair of members is compared in the methods that have both. The methods disagree on it if two put it in opposite orders, each by more than any stated margin, and it's otherwise too close to tell if one is within that margin. Signs are counted likewise. A percentage is null where the mean size is within the margin. Agreement between methods doesn't show that they're right.", "quantities": [{"quantity": "the barrier from the lowest earlier minimum on the surface to the saddle, in eV", "methods_and_checks": [{"for": ["0, (*O)₃SiF, bond to *O (a back bond)"], "about": "Plane-wave PAW DFT on slabs in VASP 6.6.1, with no zero-point terms. A learned potential proposed the structures, r²SCAN+rVV10 converged them, and any other method is a single point on those. Where 17 saddles from the same search were set against experiments, mostly for small molecules on silicon and metals, r²SCAN+rVV10's energy from the gas was off by 0.38 eV on average (70% of their mean size), and too low in 16. Against seven measured activation energies of eliminations from silanes, halodisilanes and germanes in the gas, r²SCAN+rVV10 with zero-point terms was off by 0.18 eV on average (8%), and missed our mark on the changes between like reactions (0.28 eV off, or about 100% of their mean size). On those molecules ωB97M-V (7%) and CCSD(T) (5%) met our marks. The highest step of one atom's removal didn't predict the measured activation energies of eight whole etches of Si and SiO₂, and missed our mark. Three of those, all by halogens or their atoms, had a stage for which no path to a stable product was found, and the other five were off by 0.8 eV on average (about 80%). These checks, and any counts of repeated searches, are from calculations in our DFT code, another code. The quickest 26 of 28 steps that were searched afresh in both codes had the same sort of outcome, though in one a search found only a part of the path. Their r²SCAN+rVV10 barriers and other energies differed by a mean 0.018 eV (under 2%), and by at most 0.05 eV but for two reaction energies (0.13 and 0.28 eV), whose searches probably found different products. The other 2 weren't compared. RPBE has no dispersion term, so can put a state that dispersion binds, as it does a large adsorbed molecule, far too high. The methods' agreement is therefore also counted without it."}, {"for": ["1, (*O)₂SiF₂, bond to *O (a back bond)", "2, (*O)SiF₃, bond to *O (a back bond)"], "about": "Plane-wave PAW DFT on slabs in VASP 6.6.1, with no zero-point terms. A learned potential proposed the structures, r²SCAN+rVV10 converged them, and any other method is a single point on those. Where 17 saddles from the same search were set against experiments, mostly for small molecules on silicon and metals, r²SCAN+rVV10's energy from the gas was off by 0.38 eV on average (70% of their mean size), and too low in 16. Against seven measured activation energies of eliminations from silanes, halodisilanes and germanes in the gas, r²SCAN+rVV10 with zero-point terms was off by 0.18 eV on average (8%), and missed our mark on the changes between like reactions (0.28 eV off, or about 100% of their mean size). On those molecules ωB97M-V (7%) and CCSD(T) (5%) met our marks. The highest step of one atom's removal didn't predict the measured activation energies of eight whole etches of Si and SiO₂, and missed our mark. Three of those, all by halogens or their atoms, had a stage for which no path to a stable product was found, and the other five were off by 0.8 eV on average (about 80%). These checks, and any counts of repeated searches, are from calculations in our DFT code, another code. The quickest 26 of 28 steps that were searched afresh in both codes had the same sort of outcome, though in one a search found only a part of the path. Their r²SCAN+rVV10 barriers and other energies differed by a mean 0.018 eV (under 2%), and by at most 0.05 eV but for two reaction energies (0.13 and 0.28 eV), whose searches probably found different products. The other 2 weren't compared. RPBE has no dispersion term, so can put a state that dispersion binds, as it does a large adsorbed molecule, far too high. The methods' agreement is therefore also counted without it. A value “on a cluster” is a hybrid's on the slab, corrected to the named method on a cluster that is cut from it, and so isn't independent of that hybrid's."}], "members": [{"member": "0, (*O)₃SiF, bond to *O (a back bond)", "note": "Its own record lists a doubt.", "r²SCAN+rVV10": 3.44, "HSE06-D3(BJ)": 3.82, "rev-vdW-DF2": 3.27, "RPBE": 3.36}, {"member": "1, (*O)₂SiF₂, bond to *O (a back bond)", "note": "Its own record lists a doubt.", "r²SCAN+rVV10": 2.98, "CCSD(T) on a cluster": 3.63, "HSE06-D3(BJ)": 3.3, "rev-vdW-DF2": 2.78, "RPBE": 2.7, "ωB97M-V on a cluster": 3.65}, {"member": "2, (*O)SiF₃, bond to *O (a back bond)", "note": "Its value was withheld."}], "agreement": {"margin": 0.03, "all methods but RPBE and CCSD(T) on a cluster and ωB97M-V on a cluster": {"on_each_member's_sign": {"agree": 2, "disagree": 0}, "on_each_pair's_order": {"agree": 1, "disagree": 0}}, "all methods": {"on_each_member's_sign": {"agree": 2, "disagree": 0}, "on_each_pair's_order": {"agree": 1, "disagree": 0}}, "HSE06-D3(BJ) against r²SCAN+rVV10": {"on_each_member's_sign": {"agree": 2, "disagree": 0}, "on_each_pair's_order": {"agree": 1, "disagree": 0}, "mean_difference": 0.35, "mean_absolute_difference_as_percent_of_the_mean_size": 10.9, "mean_absolute_difference_in_changes_between_members_as_percent_of_their_mean_size": 13.0}, "rev-vdW-DF2 against r²SCAN+rVV10": {"on_each_member's_sign": {"agree": 2, "disagree": 0}, "on_each_pair's_order": {"agree": 1, "disagree": 0}, "mean_difference": -0.185, "mean_absolute_difference_as_percent_of_the_mean_size": 5.8, "mean_absolute_difference_in_changes_between_members_as_percent_of_their_mean_size": 6.5}, "RPBE against r²SCAN+rVV10": {"on_each_member's_sign": {"agree": 2, "disagree": 0}, "on_each_pair's_order": {"agree": 1, "disagree": 0}, "mean_difference": -0.18, "mean_absolute_difference_as_percent_of_the_mean_size": 5.6, "mean_absolute_difference_in_changes_between_members_as_percent_of_their_mean_size": 43.5}}}, {"quantity": "the largest rise on the whole way from the reactants to the products, any desorption included, in eV", "methods_and_checks": [{"for": ["0, (*O)₃SiF, bond to *O (a back bond)"], "about": "Plane-wave PAW DFT on slabs in VASP 6.6.1, with no zero-point terms. A learned potential proposed the structures, r²SCAN+rVV10 converged them, and any other method is a single point on those. Where 17 saddles from the same search were set against experiments, mostly for small molecules on silicon and metals, r²SCAN+rVV10's energy from the gas was off by 0.38 eV on average (70% of their mean size), and too low in 16. Against seven measured activation energies of eliminations from silanes, halodisilanes and germanes in the gas, r²SCAN+rVV10 with zero-point terms was off by 0.18 eV on average (8%), and missed our mark on the changes between like reactions (0.28 eV off, or about 100% of their mean size). On those molecules ωB97M-V (7%) and CCSD(T) (5%) met our marks. The highest step of one atom's removal didn't predict the measured activation energies of eight whole etches of Si and SiO₂, and missed our mark. Three of those, all by halogens or their atoms, had a stage for which no path to a stable product was found, and the other five were off by 0.8 eV on average (about 80%). These checks, and any counts of repeated searches, are from calculations in our DFT code, another code. The quickest 26 of 28 steps that were searched afresh in both codes had the same sort of outcome, though in one a search found only a part of the path. Their r²SCAN+rVV10 barriers and other energies differed by a mean 0.018 eV (under 2%), and by at most 0.05 eV but for two reaction energies (0.13 and 0.28 eV), whose searches probably found different products. The other 2 weren't compared. RPBE has no dispersion term, so can put a state that dispersion binds, as it does a large adsorbed molecule, far too high. The methods' agreement is therefore also counted without it."}, {"for": ["1, (*O)₂SiF₂, bond to *O (a back bond)", "2, (*O)SiF₃, bond to *O (a back bond)"], "about": "Plane-wave PAW DFT on slabs in VASP 6.6.1, with no zero-point terms. A learned potential proposed the structures, r²SCAN+rVV10 converged them, and any other method is a single point on those. Where 17 saddles from the same search were set against experiments, mostly for small molecules on silicon and metals, r²SCAN+rVV10's energy from the gas was off by 0.38 eV on average (70% of their mean size), and too low in 16. Against seven measured activation energies of eliminations from silanes, halodisilanes and germanes in the gas, r²SCAN+rVV10 with zero-point terms was off by 0.18 eV on average (8%), and missed our mark on the changes between like reactions (0.28 eV off, or about 100% of their mean size). On those molecules ωB97M-V (7%) and CCSD(T) (5%) met our marks. The highest step of one atom's removal didn't predict the measured activation energies of eight whole etches of Si and SiO₂, and missed our mark. Three of those, all by halogens or their atoms, had a stage for which no path to a stable product was found, and the other five were off by 0.8 eV on average (about 80%). These checks, and any counts of repeated searches, are from calculations in our DFT code, another code. The quickest 26 of 28 steps that were searched afresh in both codes had the same sort of outcome, though in one a search found only a part of the path. Their r²SCAN+rVV10 barriers and other energies differed by a mean 0.018 eV (under 2%), and by at most 0.05 eV but for two reaction energies (0.13 and 0.28 eV), whose searches probably found different products. The other 2 weren't compared. RPBE has no dispersion term, so can put a state that dispersion binds, as it does a large adsorbed molecule, far too high. The methods' agreement is therefore also counted without it. A value “on a cluster” is a hybrid's on the slab, corrected to the named method on a cluster that is cut from it, and so isn't independent of that hybrid's."}], "members": [{"member": "0, (*O)₃SiF, bond to *O (a back bond)", "note": "Its own record lists a doubt.", "r²SCAN+rVV10": 3.44, "HSE06-D3(BJ)": 3.82, "rev-vdW-DF2": 3.27, "RPBE": 3.49}, {"member": "1, (*O)₂SiF₂, bond to *O (a back bond)", "note": "Its own record lists a doubt.", "r²SCAN+rVV10": 2.98, "CCSD(T) on a cluster": 3.63, "HSE06-D3(BJ)": 3.3, "rev-vdW-DF2": 2.78, "RPBE": 2.87, "ωB97M-V on a cluster": 3.65}, {"member": "2, (*O)SiF₃, bond to *O (a back bond)", "note": "Its value was withheld."}], "agreement": {"margin": 0.03, "all methods but RPBE and CCSD(T) on a cluster and ωB97M-V on a cluster": {"on_each_member's_sign": {"agree": 2, "disagree": 0}, "on_each_pair's_order": {"agree": 1, "disagree": 0}}, "all methods": {"on_each_member's_sign": {"agree": 2, "disagree": 0}, "on_each_pair's_order": {"agree": 1, "disagree": 0}}, "HSE06-D3(BJ) against r²SCAN+rVV10": {"on_each_member's_sign": {"agree": 2, "disagree": 0}, "on_each_pair's_order": {"agree": 1, "disagree": 0}, "mean_difference": 0.35, "mean_absolute_difference_as_percent_of_the_mean_size": 10.9, "mean_absolute_difference_in_changes_between_members_as_percent_of_their_mean_size": 13.0}, "rev-vdW-DF2 against r²SCAN+rVV10": {"on_each_member's_sign": {"agree": 2, "disagree": 0}, "on_each_pair's_order": {"agree": 1, "disagree": 0}, "mean_difference": -0.185, "mean_absolute_difference_as_percent_of_the_mean_size": 5.8, "mean_absolute_difference_in_changes_between_members_as_percent_of_their_mean_size": 6.5}, "RPBE against r²SCAN+rVV10": {"on_each_member's_sign": {"agree": 2, "disagree": 0}, "on_each_pair's_order": {"agree": 1, "disagree": 0}, "mean_difference": -0.03, "mean_absolute_difference_as_percent_of_the_mean_size": 2.5, "mean_absolute_difference_in_changes_between_members_as_percent_of_their_mean_size": 34.8}}}, {"quantity": "the saddle's energy from the gas, in eV", "methods_and_checks": [{"for": ["0, (*O)₃SiF, bond to *O (a back bond)"], "about": "Plane-wave PAW DFT on slabs in VASP 6.6.1, with no zero-point terms. A learned potential proposed the structures, r²SCAN+rVV10 converged them, and any other method is a single point on those. Where 17 saddles from the same search were set against experiments, mostly for small molecules on silicon and metals, r²SCAN+rVV10's energy from the gas was off by 0.38 eV on average (70% of their mean size), and too low in 16. Against seven measured activation energies of eliminations from silanes, halodisilanes and germanes in the gas, r²SCAN+rVV10 with zero-point terms was off by 0.18 eV on average (8%), and missed our mark on the changes between like reactions (0.28 eV off, or about 100% of their mean size). On those molecules ωB97M-V (7%) and CCSD(T) (5%) met our marks. The highest step of one atom's removal didn't predict the measured activation energies of eight whole etches of Si and SiO₂, and missed our mark. Three of those, all by halogens or their atoms, had a stage for which no path to a stable product was found, and the other five were off by 0.8 eV on average (about 80%). These checks, and any counts of repeated searches, are from calculations in our DFT code, another code. The quickest 26 of 28 steps that were searched afresh in both codes had the same sort of outcome, though in one a search found only a part of the path. Their r²SCAN+rVV10 barriers and other energies differed by a mean 0.018 eV (under 2%), and by at most 0.05 eV but for two reaction energies (0.13 and 0.28 eV), whose searches probably found different products. The other 2 weren't compared. RPBE has no dispersion term, so can put a state that dispersion binds, as it does a large adsorbed molecule, far too high. The methods' agreement is therefore also counted without it."}, {"for": ["1, (*O)₂SiF₂, bond to *O (a back bond)", "2, (*O)SiF₃, bond to *O (a back bond)"], "about": "Plane-wave PAW DFT on slabs in VASP 6.6.1, with no zero-point terms. A learned potential proposed the structures, r²SCAN+rVV10 converged them, and any other method is a single point on those. Where 17 saddles from the same search were set against experiments, mostly for small molecules on silicon and metals, r²SCAN+rVV10's energy from the gas was off by 0.38 eV on average (70% of their mean size), and too low in 16. Against seven measured activation energies of eliminations from silanes, halodisilanes and germanes in the gas, r²SCAN+rVV10 with zero-point terms was off by 0.18 eV on average (8%), and missed our mark on the changes between like reactions (0.28 eV off, or about 100% of their mean size). On those molecules ωB97M-V (7%) and CCSD(T) (5%) met our marks. The highest step of one atom's removal didn't predict the measured activation energies of eight whole etches of Si and SiO₂, and missed our mark. Three of those, all by halogens or their atoms, had a stage for which no path to a stable product was found, and the other five were off by 0.8 eV on average (about 80%). These checks, and any counts of repeated searches, are from calculations in our DFT code, another code. The quickest 26 of 28 steps that were searched afresh in both codes had the same sort of outcome, though in one a search found only a part of the path. Their r²SCAN+rVV10 barriers and other energies differed by a mean 0.018 eV (under 2%), and by at most 0.05 eV but for two reaction energies (0.13 and 0.28 eV), whose searches probably found different products. The other 2 weren't compared. RPBE has no dispersion term, so can put a state that dispersion binds, as it does a large adsorbed molecule, far too high. The methods' agreement is therefore also counted without it. A value “on a cluster” is a hybrid's on the slab, corrected to the named method on a cluster that is cut from it, and so isn't independent of that hybrid's."}], "members": [{"member": "0, (*O)₃SiF, bond to *O (a back bond)", "note": "Its own record lists a doubt.", "r²SCAN+rVV10": 3.08, "HSE06-D3(BJ)": 3.43, "rev-vdW-DF2": 2.93, "RPBE": 3.49}, {"member": "1, (*O)₂SiF₂, bond to *O (a back bond)", "note": "Its own record lists a doubt.", "r²SCAN+rVV10": 2.6, "CCSD(T) on a cluster": 3.24, "HSE06-D3(BJ)": 2.89, "rev-vdW-DF2": 2.42, "RPBE": 2.87, "ωB97M-V on a cluster": 3.26}, {"member": "2, (*O)SiF₃, bond to *O (a back bond)", "note": "Its value was withheld."}], "agreement": {"margin": 0.03, "all methods but RPBE and CCSD(T) on a cluster and ωB97M-V on a cluster": {"on_each_member's_sign": {"agree": 2, "disagree": 0}, "on_each_pair's_order": {"agree": 1, "disagree": 0}}, "all methods": {"on_each_member's_sign": {"agree": 2, "disagree": 0}, "on_each_pair's_order": {"agree": 1, "disagree": 0}}, "HSE06-D3(BJ) against r²SCAN+rVV10": {"on_each_member's_sign": {"agree": 2, "disagree": 0}, "on_each_pair's_order": {"agree": 1, "disagree": 0}, "mean_difference": 0.32, "mean_absolute_difference_as_percent_of_the_mean_size": 11.3, "mean_absolute_difference_in_changes_between_members_as_percent_of_their_mean_size": 12.5}, "rev-vdW-DF2 against r²SCAN+rVV10": {"on_each_member's_sign": {"agree": 2, "disagree": 0}, "on_each_pair's_order": {"agree": 1, "disagree": 0}, "mean_difference": -0.165, "mean_absolute_difference_as_percent_of_the_mean_size": 5.8, "mean_absolute_difference_in_changes_between_members_as_percent_of_their_mean_size": 6.3}, "RPBE against r²SCAN+rVV10": {"on_each_member's_sign": {"agree": 2, "disagree": 0}, "on_each_pair's_order": {"agree": 1, "disagree": 0}, "mean_difference": 0.34, "mean_absolute_difference_as_percent_of_the_mean_size": 12.0, "mean_absolute_difference_in_changes_between_members_as_percent_of_their_mean_size": 29.2}}}, {"quantity": "the adsorption energy, in eV", "methods_and_checks": [{"for": ["0, (*O)₃SiF, bond to *O (a back bond)"], "about": "Plane-wave PAW DFT on slabs in VASP 6.6.1, with no zero-point terms. A learned potential proposed the structures, r²SCAN+rVV10 converged them, and any other method is a single point on those. Where 17 saddles from the same search were set against experiments, mostly for small molecules on silicon and metals, r²SCAN+rVV10's energy from the gas was off by 0.38 eV on average (70% of their mean size), and too low in 16. Against seven measured activation energies of eliminations from silanes, halodisilanes and germanes in the gas, r²SCAN+rVV10 with zero-point terms was off by 0.18 eV on average (8%), and missed our mark on the changes between like reactions (0.28 eV off, or about 100% of their mean size). On those molecules ωB97M-V (7%) and CCSD(T) (5%) met our marks. The highest step of one atom's removal didn't predict the measured activation energies of eight whole etches of Si and SiO₂, and missed our mark. Three of those, all by halogens or their atoms, had a stage for which no path to a stable product was found, and the other five were off by 0.8 eV on average (about 80%). These checks, and any counts of repeated searches, are from calculations in our DFT code, another code. The quickest 26 of 28 steps that were searched afresh in both codes had the same sort of outcome, though in one a search found only a part of the path. Their r²SCAN+rVV10 barriers and other energies differed by a mean 0.018 eV (under 2%), and by at most 0.05 eV but for two reaction energies (0.13 and 0.28 eV), whose searches probably found different products. The other 2 weren't compared. RPBE has no dispersion term, so can put a state that dispersion binds, as it does a large adsorbed molecule, far too high. The methods' agreement is therefore also counted without it."}, {"for": ["1, (*O)₂SiF₂, bond to *O (a back bond)", "2, (*O)SiF₃, bond to *O (a back bond)"], "about": "Plane-wave PAW DFT on slabs in VASP 6.6.1, with no zero-point terms. A learned potential proposed the structures, r²SCAN+rVV10 converged them, and any other method is a single point on those. Where 17 saddles from the same search were set against experiments, mostly for small molecules on silicon and metals, r²SCAN+rVV10's energy from the gas was off by 0.38 eV on average (70% of their mean size), and too low in 16. Against seven measured activation energies of eliminations from silanes, halodisilanes and germanes in the gas, r²SCAN+rVV10 with zero-point terms was off by 0.18 eV on average (8%), and missed our mark on the changes between like reactions (0.28 eV off, or about 100% of their mean size). On those molecules ωB97M-V (7%) and CCSD(T) (5%) met our marks. The highest step of one atom's removal didn't predict the measured activation energies of eight whole etches of Si and SiO₂, and missed our mark. Three of those, all by halogens or their atoms, had a stage for which no path to a stable product was found, and the other five were off by 0.8 eV on average (about 80%). These checks, and any counts of repeated searches, are from calculations in our DFT code, another code. The quickest 26 of 28 steps that were searched afresh in both codes had the same sort of outcome, though in one a search found only a part of the path. Their r²SCAN+rVV10 barriers and other energies differed by a mean 0.018 eV (under 2%), and by at most 0.05 eV but for two reaction energies (0.13 and 0.28 eV), whose searches probably found different products. The other 2 weren't compared. RPBE has no dispersion term, so can put a state that dispersion binds, as it does a large adsorbed molecule, far too high. The methods' agreement is therefore also counted without it. A value “on a cluster” is a hybrid's on the slab, corrected to the named method on a cluster that is cut from it, and so isn't independent of that hybrid's."}], "members": [{"member": "0, (*O)₃SiF, bond to *O (a back bond)", "note": "Its own record lists a doubt.", "r²SCAN+rVV10": -0.36, "HSE06-D3(BJ)": -0.39, "rev-vdW-DF2": -0.34, "RPBE": 0.13}, {"member": "1, (*O)₂SiF₂, bond to *O (a back bond)", "note": "Its own record lists a doubt.", "r²SCAN+rVV10": -0.38, "CCSD(T) on a cluster": -0.39, "HSE06-D3(BJ)": -0.4, "rev-vdW-DF2": -0.35, "RPBE": 0.17, "ωB97M-V on a cluster": -0.39}, {"member": "2, (*O)SiF₃, bond to *O (a back bond)", "note": "Its own record lists a doubt.", "r²SCAN+rVV10": -0.38, "HSE06-D3(BJ)": -0.33, "rev-vdW-DF2": -0.35, "RPBE": 0.19, "ωB97M-V on a cluster": -0.3}], "agreement": {"margin": 0.03, "all methods but RPBE and CCSD(T) on a cluster and ωB97M-V on a cluster": {"on_each_member's_sign": {"agree": 3, "disagree": 0}, "on_each_pair's_order": {"agree": 0, "disagree": 0, "too_close_to_tell": 3}}, "all methods": {"on_each_member's_sign": {"agree": 0, "disagree": 3}, "on_each_pair's_order": {"agree": 0, "disagree": 0, "too_close_to_tell": 3}}, "HSE06-D3(BJ) against r²SCAN+rVV10": {"on_each_member's_sign": {"agree": 3, "disagree": 0}, "on_each_pair's_order": {"agree": 0, "disagree": 0, "too_close_to_tell": 3}, "mean_difference": 0.0, "mean_absolute_difference_as_percent_of_the_mean_size": 8.9, "mean_absolute_difference_in_changes_between_members_as_percent_of_their_mean_size": null}, "rev-vdW-DF2 against r²SCAN+rVV10": {"on_each_member's_sign": {"agree": 3, "disagree": 0}, "on_each_pair's_order": {"agree": 0, "disagree": 0, "too_close_to_tell": 3}, "mean_difference": 0.0267, "mean_absolute_difference_as_percent_of_the_mean_size": 7.1, "mean_absolute_difference_in_changes_between_members_as_percent_of_their_mean_size": null}, "RPBE against r²SCAN+rVV10": {"on_each_member's_sign": {"agree": 0, "disagree": 3}, "on_each_pair's_order": {"agree": 0, "disagree": 0, "too_close_to_tell": 3}, "mean_difference": 0.537, "mean_absolute_difference_as_percent_of_the_mean_size": 143.8, "mean_absolute_difference_in_changes_between_members_as_percent_of_their_mean_size": null}, "ωB97M-V on a cluster against r²SCAN+rVV10": {"on_each_member's_sign": {"agree": 2, "disagree": 0}, "on_each_pair's_order": {"agree": 0, "disagree": 0, "too_close_to_tell": 1}, "mean_difference": 0.035, "mean_absolute_difference_as_percent_of_the_mean_size": 11.8, "mean_absolute_difference_in_changes_between_members_as_percent_of_their_mean_size": null}}}, {"quantity": "the reaction energy, in eV", "methods_and_checks": [{"for": ["0, (*O)₃SiF, bond to *O (a back bond)"], "about": "Plane-wave PAW DFT on slabs in VASP 6.6.1, with no zero-point terms. A learned potential proposed the structures, r²SCAN+rVV10 converged them, and any other method is a single point on those. Where 17 saddles from the same search were set against experiments, mostly for small molecules on silicon and metals, r²SCAN+rVV10's energy from the gas was off by 0.38 eV on average (70% of their mean size), and too low in 16. Against seven measured activation energies of eliminations from silanes, halodisilanes and germanes in the gas, r²SCAN+rVV10 with zero-point terms was off by 0.18 eV on average (8%), and missed our mark on the changes between like reactions (0.28 eV off, or about 100% of their mean size). On those molecules ωB97M-V (7%) and CCSD(T) (5%) met our marks. The highest step of one atom's removal didn't predict the measured activation energies of eight whole etches of Si and SiO₂, and missed our mark. Three of those, all by halogens or their atoms, had a stage for which no path to a stable product was found, and the other five were off by 0.8 eV on average (about 80%). These checks, and any counts of repeated searches, are from calculations in our DFT code, another code. The quickest 26 of 28 steps that were searched afresh in both codes had the same sort of outcome, though in one a search found only a part of the path. Their r²SCAN+rVV10 barriers and other energies differed by a mean 0.018 eV (under 2%), and by at most 0.05 eV but for two reaction energies (0.13 and 0.28 eV), whose searches probably found different products. The other 2 weren't compared. RPBE has no dispersion term, so can put a state that dispersion binds, as it does a large adsorbed molecule, far too high. The methods' agreement is therefore also counted without it."}, {"for": ["1, (*O)₂SiF₂, bond to *O (a back bond)", "2, (*O)SiF₃, bond to *O (a back bond)"], "about": "Plane-wave PAW DFT on slabs in VASP 6.6.1, with no zero-point terms. A learned potential proposed the structures, r²SCAN+rVV10 converged them, and any other method is a single point on those. Where 17 saddles from the same search were set against experiments, mostly for small molecules on silicon and metals, r²SCAN+rVV10's energy from the gas was off by 0.38 eV on average (70% of their mean size), and too low in 16. Against seven measured activation energies of eliminations from silanes, halodisilanes and germanes in the gas, r²SCAN+rVV10 with zero-point terms was off by 0.18 eV on average (8%), and missed our mark on the changes between like reactions (0.28 eV off, or about 100% of their mean size). On those molecules ωB97M-V (7%) and CCSD(T) (5%) met our marks. The highest step of one atom's removal didn't predict the measured activation energies of eight whole etches of Si and SiO₂, and missed our mark. Three of those, all by halogens or their atoms, had a stage for which no path to a stable product was found, and the other five were off by 0.8 eV on average (about 80%). These checks, and any counts of repeated searches, are from calculations in our DFT code, another code. The quickest 26 of 28 steps that were searched afresh in both codes had the same sort of outcome, though in one a search found only a part of the path. Their r²SCAN+rVV10 barriers and other energies differed by a mean 0.018 eV (under 2%), and by at most 0.05 eV but for two reaction energies (0.13 and 0.28 eV), whose searches probably found different products. The other 2 weren't compared. RPBE has no dispersion term, so can put a state that dispersion binds, as it does a large adsorbed molecule, far too high. The methods' agreement is therefore also counted without it. A value “on a cluster” is a hybrid's on the slab, corrected to the named method on a cluster that is cut from it, and so isn't independent of that hybrid's."}], "members": [{"member": "0, (*O)₃SiF, bond to *O (a back bond)", "note": "Its own record lists a doubt. It's to the lowest product found, which is at another bond or site than the path. The path's own is +0.12 eV in r²SCAN+rVV10. ", "r²SCAN+rVV10": -0.6, "HSE06-D3(BJ)": -0.59, "rev-vdW-DF2": -0.38, "RPBE": 0.05}, {"member": "1, (*O)₂SiF₂, bond to *O (a back bond)", "note": "Its own record lists a doubt. It's to the lowest product found. The path's own is +1.28 eV in r²SCAN+rVV10. r²SCAN+rVV10 chose that product, and in RPBE the record's other one is lower.", "r²SCAN+rVV10": 1.19, "HSE06-D3(BJ)": 1.18, "rev-vdW-DF2": 1.15}, {"member": "2, (*O)SiF₃, bond to *O (a back bond)", "note": "Its own record lists a doubt. It's to the lowest product found. The path's own is +1.43 eV in r²SCAN+rVV10.", "r²SCAN+rVV10": 1.38, "HSE06-D3(BJ)": 1.46, "rev-vdW-DF2": 1.28, "RPBE": 1.21}]}]}